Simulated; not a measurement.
{"formula": "CdSnP2", "space_group": "I-42d", "property": "relaxed structure and ground state", "method": {"name": "BEEF-vdW", "program": "VASP 6.6.1", "in_general": "The crystal is relaxed with density functional theory in VASP, a plane-wave PAW code, using BEEF-vdW, a nonlocal van der Waals functional that was trained on molecules, solids and surfaces, with spin. DFT starts from a learned potential's guess (PET-MAD or PET-OMat) where that lies near the starting structure, and from the starting structure too where the guess goes far. A few collinear magnetic orders are tried wherever a moment survives, and the relaxation keeps the starting symmetry unless such an order lowers it. All this is at 0 K, for perfectly ordered crystals, without zero-point energy, spin–orbit coupling or a Hubbard U. VASP gives the energies, forces and stresses, and our own optimiser moves the atoms and the cell, with the stress corrected for the finite cutoff."}, "values": {"volume_Å3_per_atom": 26.56, "density_g_per_cm3": 4.58, "formation_energy_eV_per_atom": -0.117, "band_gap_eV": 0.26, "least_direct_gap_eV": 0.26, "magnetic_order": "none"}, "structure": {"cell": {"a": 6.012, "c": 11.755}, "sites": [["Cd", "4a", 0, 0, 0], ["Sn", "4b", 0, 0, 0.5], ["P", "8d", 0.2581, 0.25, 0.125]], "relaxed_in": "BEEF-vdW", "starting_structure": "a calculated one from the Materials Project", "before_relaxation": {"space_group": "I-42d", "cell": {"a": 5.931, "c": 11.618}, "sites": [["Cd", "4a", 0, 0, 0], ["Sn", "4b", 0, 0, 0.5], ["P", "8d", 0.2582, 0.25, 0.125]]}}, "notes_on_the_results": {"notes": ["Relaxed CdSnP₂: space group I-42d, 8 atoms in the primitive cell, 26.56 Å³ per atom, 4.58 g/cm³", "Neighbours: Cd has 4 P at 2.61 Å [CdP₄ tetrahedron]. Sn has 4 P at 2.56 Å [SnP₄ tetrahedron]. P has 2 Sn at 2.56 Å and 2 Cd at 2.61 Å.", "Formation energy: −0.117 eV per atom, from hcp Cd (space group P6_3/mmc), grey Sn (space group Fd-3m) and black P (space group Cmce; measured enthalpies start from red P or else from white P, which lies higher).", "Magnetism: no moments survive from a start with parallel spins.", "Band gap (BEEF-vdW): 0.26 eV, direct, at Γ."]}, "run_times": {"this_calculation": ["VASP, BEEF-vdW single point, 3 runs (8 atoms): from 29 s (3×3×3 k-mesh, spin-polarised, light settings) to 56 s (128 k-points) on 16 vCPUs (AMD EPYC), summing to 2.3 min.", "The learned potential PET-OMat, finite-difference Hessian to precondition DFT's relaxation (8 atoms): 11 s on 4 vCPUs (AMD EPYC).", "VASP, BEEF-vdW relaxation (8 atoms, 75 k-points, 3 steps): 1.8 min on 16 vCPUs (AMD EPYC).", "VASP, BEEF-vdW single point with band energies (8 atoms, 5×5×5 k-mesh, bands at 76 k-points): 2.2 min on 16 vCPUs (AMD EPYC).", "Together these used 1.7 vCPU-hours."]}}